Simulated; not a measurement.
{"what": "the Al 2p, O 1s and W 4f XPS lines at a defect", "defect": "Al in place of W", "place": "in the electrode's outer plane at interface 1", "stack": "orthorhombic Hf₀.₅Zr₀.₅O₂ between W(001) electrodes with 6.0 more O per nm²", "series": ["XPS lines: The electrode's outermost W site at interface 1, in a stack of orthorhombic Hf₀.₅Zr₀.₅O₂ between W(001) electrodes with 6.0 more O per nm², by what takes it"], "model": "The clean cell has 274 atoms and an area of 133 Å², with sides of 11.4 and 11.7 Å. It repeats the electrode and the oxide with no vacuum, so it's a shorted capacitor with two interfaces, whose outer planes of metal are 18.6 Å apart. The electrode is 6 atomic planes of bcc W(001). It's strained by +3.0% and −1.2% in the plane, to fit the oxide, which has r²SCAN's lattice. The oxide has 8 O atoms beyond its formula for each interface. Its interior is polarised across the layers, from interface 2 towards interface 1, and its planes of Hf and Zr alternate. From interface 1 to 2, its planes of 10 cations have 18, 20, 20, 20, 20, 20 and 18 O atoms before, between and after them. The learned potential PET-MAD annealed its faces from 2200 K, with springs that kept the electrode whole and the layers from mixing. r²SCAN took the lowest of 3 such stacks, tried 14 local disturbances on it (none of the last round lowered it by over 0.06 eV), and relaxed its atoms and period. It is one model, and a real interface has many structures. ", "method": "XPS binding energies by ΔSCF in VASP 6.6.1, with plane waves to 420 eV and PAW potentials, in the meta-GGA r²SCAN, the meta-GGA LAK and the GGA PBEsol, each self-consistent. A binding energy is the total energy with one core electron taken from one atom, less the ground state's, with the atoms held. The valence electrons relax about the hole. The hole is spherical and has no spin, and the other core electrons are frozen, so there are no multiplets, spin–orbit splittings, satellites or widths. The structures were relaxed beforehand in our DFT code's r²SCAN. The runs have the one k-point (¼, ¼, 0), 0.2 eV of Gaussian smearing and no spin. The electron goes to the Fermi level, so the cell stays neutral. The hole's periodic images are removed by this study's own model of a Gaussian charge between grounded plates, with the oxide's calculated optical permittivity. The metal's electrons screen the hole, partly on its own atom, whose gain is counted in the bands within about 1 eV of the Fermi level. Holes are made only in the metal and within about 5.5 Å of it, since in so small a cell a further one and its images can pull the oxide's conduction band down to the Fermi level. The defect has the lowest form that a search found near its site, from starts that were built by rule or proposed by learned potentials. It's named as it was built, and its bonds show what it became. Only a few of the added and near atoms have a hole. Most near ones were picked for a bond to an added atom or for the largest change of their potential in our DFT code, so they aren't typical. The Fermi level sets its charge. Its own images are removed by that model too, with the static permittivity and a charge that is fitted to the far atoms' levels. The PAW files are Al_GW, Hf_sv_GW, O, W_sv_GW and Zr_sv. Where mixing didn't settle, a run went on by direct minimisation, and any error from FEXCP is that first try's.", "known_errors": "Against measurements, this study's HSE06 values (r²SCAN's at metals) were off on average by 0.32 eV (28.4%) in 55 shifts of atoms at interfaces or defects (with the right sign in 50 of the 51 of 0.3 eV or more), 0.33 eV (12.1%) in 16 shifts between layers (with the right sign in 16 of the 16 of 0.3 eV or more) and 0.42 eV (42% of a typical shift of 1 eV) in 38 lines counted from another element's or from a metal's Fermi level. Our marks are 25% with nine right signs in ten for each of the first two groups, and 0.5 eV for the third. By those, the first misses. Without GeO₂'s values, whose miss led us to change Ge's PAW file, the first group was 0.29 eV (26.6%) off, and the first misses. 49 more measured values have no calculated one. A measured peak's assignment to a bonding is itself often inferred, and some were measured on another shell, as Ga's and Ge's 3d. Of the shifts in the first two groups, O's 12 were 0.50 eV (32.1%) off; W's 3 were 0.08 eV (22%) off, too small. As a test of the frozen core, HSE06's shifts between gas molecules were set against all-electron ΔSCF in PySCF: Al 2p was, on average over 2 shifts, 0.15 eV (12%) off; O 1s was, on average over 15 shifts, 0.02 eV (1%) off; W 4f was, in one shift, 0.20 eV (5%) too large. The oxide's binding energies include this model's interface dipole, and are probably too high: against 18 measurements, such stacks' barriers for electrons in our DFT code's HSE06 were 0.8 eV off on average (25%) with oxidised interfaces and 1.3 eV (42%) with stoichiometric ones, mostly too low. In r²SCAN, in two stacks on Ru, a 4 × 4 mesh of k-points lowered the metal's line by 0.12 to 0.13 eV, which can be most of a metal atom's shift, and six of the oxide's by up to 0.06 eV (6% of a shift of 1 eV). In four stacks, twice the area moved eight of the oxide's lines by −0.07 to +0.12 eV. It raised most those whose hole draws part of an electron into the oxide, as happens where the barrier is low. ", "conventions": "A shift is positive where the binding energy is higher, and counts from a layer's mean line in the clean stack: O 1s from that of the orthorhombic Hf₀.₅Zr₀.₅O₂ and W 4f from that of the electrode. A mean line is that of the layer's regular inner atoms, with their mean initial state and the mean screening of up to three of them. In the oxide they are those 3 to 5.5 Å from the metal, which screens them more than it would a thick film, and so unevenly that this zero is uncertain by a few tenths of an eV. A shift's initial-state part is that of the core's Kohn–Sham level in the ground state, and its final-state part is the rest, which comes from how the hole is screened. Each binding energy is calculated as a difference from the same line in a gas, and put on an absolute scale by the measured Al 2p at 79.33 eV in Al(C₅H₇O₂)₃ (as given in Schaaf, Lawrence Berkeley Laboratory preprint LBL-4176, 1975, on an old scale that is probably about 0.2 eV low), O 1s at 539.9 eV in H₂O (as given in Huang, J. Chem. Theory Comput., 20, 7990, 2024) and W 4f₇/₂ at 37.92 eV in W(CO)₆ (as given in Chen, Lawrence Berkeley Laboratory preprint LBL-11443, 1980). A shift uses no measured value. Bader charges are our DFT code's, in r²SCAN, without the hole. Atoms keep their numbers in the clean stack. A depth counts from the plane that divides two layers, which an interface's own atoms can lie on either side of. Added atoms follow the last. A change is an atom's binding energy with the defect, less its own in the clean stack. Places in Å count from the defect's centre, with z across the layers.", "mean_lines_of_the_clean_stack": [{"line": "W 4f", "layer": "electrode", "inner_atoms": 26, "of_which_a_hole_counts_in_the_mean": 1, "shift_eV": "the zero", "W 4f₇/₂ binding energy from the Fermi level, eV": {"r²SCAN": 30.98, "LAK": 31.03, "PBEsol": 31.05}, "standard_deviation_of_their_initial_state_shifts_in_PBEsol_eV": 0.02}, {"line": "O 1s", "layer": "orthorhombic Hf₀.₅Zr₀.₅O₂", "inner_atoms": 40, "of_which_a_hole_counts_in_the_mean": 3, "shift_eV": "the zero", "O 1s binding energy from the Fermi level, eV": {"r²SCAN": 530.7, "LAK": 530.65, "PBEsol": 530.83}, "standard_deviation_of_their_initial_state_shifts_in_PBEsol_eV": 0.27, "part of the line that is screening by the other layers, in the continuum model, eV": -0.27}], "the_same_atoms_in_the_clean_stack": [{"atom": "O88", "place": "1.5 Å outside the electrode's outer plane at interface 1", "bonds_angstrom": {"W70": 2.037, "W78": 2.084, "Zr93": 2.156, "Zr98": 2.195}, "bader_charge": -1.27, "O 1s shift, eV": {"r²SCAN": 0.28, "LAK": 0.2, "PBEsol": 0.39}, "parts_of_PBEsol's_shift_eV": {"initial_state": 0.92, "final_state": -0.53}, "O 1s binding energy from the Fermi level, eV": {"r²SCAN": 530.98, "LAK": 530.85, "PBEsol": 531.23}}, {"atom": "W59", "place": "1.6 Å into the electrode from the electrode's outer plane at interface 1", "bonds_angstrom": {"W70": 2.639, "W75": 2.642, "W71": 2.728, "W49": 2.738, "W40": 2.754, "W44": 2.766, "W66": 2.769, "W45": 2.787, "W33": 3.111, "W60": 3.128, "W65": 3.138, "W54": 3.214, "W55": 3.354}, "bader_charge": 0.0, "W 4f shift, eV": {"r²SCAN": -0.14, "LAK": -0.13, "PBEsol": -0.15}, "parts_of_PBEsol's_shift_eV": {"initial_state": -0.23, "final_state": 0.08}, "W 4f₇/₂ binding energy from the Fermi level, eV": {"r²SCAN": 30.84, "LAK": 30.91, "PBEsol": 30.89}}], "with_the_defect": [{"place": "0.6 Å outside the electrode's outer plane at interface 1", "new_bonds_angstrom": {"W55–Al275": 2.68, "W64–Al275": 2.92, "O84–Al275": 1.82, "O88–Al275": 1.84, "O261–Al275": 1.88}, "atoms_with_a_hole": [{"atom": "Al275", "which": "added", "place": "0.6 Å outside the electrode's outer plane at interface 1", "bonds_angstrom": {"O84": 1.823, "O88": 1.839, "O261": 1.883, "W55": 2.685, "W64": 2.924}, "bader_charge": 2.19, "Al 2p binding energy from the Fermi level, eV": {"r²SCAN": 73.77, "LAK": 73.78, "PBEsol": 73.86}}, {"atom": "O88", "which": "bonded to the added Al", "place": "1.4 Å outside the electrode's outer plane at interface 1", "bonds_angstrom": {"Al275": 1.839, "Zr93": 2.12, "Zr98": 2.285, "W78": 2.309}, "bader_charge": -1.46, "O 1s shift, eV": {"r²SCAN": -0.05, "LAK": -0.07, "PBEsol": -0.04}, "parts_of_PBEsol's_shift_eV": {"initial_state": 0.33, "final_state": -0.37}, "O 1s binding energy from the Fermi level, eV": {"r²SCAN": 530.66, "LAK": 530.58, "PBEsol": 530.79}, "change_eV": {"r²SCAN": -0.33, "LAK": -0.27, "PBEsol": -0.44}, "parts_of_PBEsol's_change_eV": {"initial_state": -0.59, "final_state": 0.15}}, {"atom": "W59", "which": "3.4 Å from the defect's centre", "place": "1.5 Å into the electrode from the electrode's outer plane at interface 1", "bonds_angstrom": {"W75": 2.613, "W71": 2.715, "W44": 2.732, "W40": 2.764, "W49": 2.771, "W45": 2.797, "W66": 2.877, "W65": 3.113, "W33": 3.133, "W60": 3.153, "W54": 3.25, "W55": 3.297}, "bader_charge": -0.01, "W 4f shift, eV": {"r²SCAN": -0.06, "LAK": -0.03, "PBEsol": -0.08}, "parts_of_PBEsol's_shift_eV": {"initial_state": -0.05, "final_state": -0.03}, "W 4f₇/₂ binding energy from the Fermi level, eV": {"r²SCAN": 30.92, "LAK": 31.0, "PBEsol": 30.97}, "change_eV": {"r²SCAN": 0.08, "LAK": 0.09, "PBEsol": 0.08}, "parts_of_PBEsol's_change_eV": {"initial_state": 0.18, "final_state": -0.1}}], "near_atoms_angstrom": {"Al275": [0.0, 0.0, 0.0], "O84": [-1.37, -0.08, 1.2], "O88": [0.58, -1.55, 0.81], "O261": [1.23, 0.98, 1.04], "W55": [-0.54, 1.58, -2.1], "W64": [1.99, -0.24, -2.12], "W77": [1.79, 2.23, -0.62], "Zr93": [-1.02, -2.03, 2.11], "W71": [-2.82, 1.12, -0.65], "Zr98": [2.19, -0.62, 2.13], "O83": [-0.94, 2.56, 1.56], "W78": [2.25, -2.37, -0.56], "W59": [-2.41, -1.13, -2.11], "Zr94": [-2.16, 1.24, 2.57], "W65": [0.13, -2.93, -2.08], "Zr95": [0.99, 2.82, 2.16], "W67": [-0.94, 3.56, -0.3]}, "PBEsol's initial-state changes of the near atoms' lines, with no hole, eV": {"O84 1s": -0.41, "O88 1s": -0.59, "O261 1s": 0.32, "W55 4f": -0.01, "W64 4f": 0.02, "W77 4f": 0.08, "Zr93 3d": 0.43, "W71 4f": -0.09, "Zr98 3d": 0.19, "O83 1s": 0.11, "W78 4f": -0.25, "W59 4f": 0.18, "Zr94 3d": 0.04, "W65 4f": 0.14, "Zr95 3d": 0.19, "W67 4f": 0.06}}], "agreement_of_the_functionals_on_the_changes": {"margin": 0.1, "all methods": {"on_each_atom's_sign": {"agree": 1, "disagree": 0, "too_close_to_tell": 1}, "on_each_pair's_order": {"agree": 1, "disagree": 0}}, "LAK against r²SCAN": {"on_each_atom's_sign": {"agree": 1, "disagree": 0, "too_close_to_tell": 1}, "on_each_pair's_order": {"agree": 1, "disagree": 0}, "mean_difference": 0.035, "mean_absolute_difference_as_percent_of_the_mean_size": 17.1, "mean_absolute_difference_in_changes_between_atoms_as_percent_of_their_mean_size": 12.2}, "PBEsol against r²SCAN": {"on_each_atom's_sign": {"agree": 1, "disagree": 0, "too_close_to_tell": 1}, "on_each_pair's_order": {"agree": 1, "disagree": 0}, "mean_difference": -0.055, "mean_absolute_difference_as_percent_of_the_mean_size": 26.8, "mean_absolute_difference_in_changes_between_atoms_as_percent_of_their_mean_size": 26.8}}, "median minutes for one hole on 32 CPUs, with each functional starting from the last one's orbitals": {"PBEsol": 23.6, "r²SCAN": 12.9, "LAK": 17.7}, "run_times": ["single points of the ground state in VASP, in PBEsol, then r²SCAN, then LAK, 2 runs (274 atoms): 2,642 to 4,346 s each on 32 vCPUs (AMD EPYC).", "single points with a core hole in VASP, in PBEsol, then r²SCAN, then LAK, 9 runs (274 atoms): 1,632 to 6,521 s each on 32 vCPUs (AMD EPYC, Intel Xeon)."]}